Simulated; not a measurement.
{"formula": "C13H13NO3", "space_group": "P-1", "property": "electric field gradients and quadrupole couplings", "method": {"name": "r²SCAN+rVV10", "program": "dft", "known_error": "In our tests on 74 crystals, 83 quadrupole couplings of various elements lay typically 10% from the measured ones, and within 25% four times in five, though small ones can be far off."}, "notes": ["The gradients are for atoms at rest. Vzz is the tensor's principal value of largest size. A coupling is the size of eQVzz/h, for the isotope's tabulated quadrupole moment Q (Stone, IAEA, INDC(NDS)-0833, 2021). A site's number counts its element's sites in the structure's order.", "Our tests had no ²H, and no ¹⁴N in a molecule. Where water or a CH₃, NH₃ or NH₄ group turns, a measured coupling is an average, and can be far smaller.", "The remaining notes are on the crystal's structure and ground state.", "In a crystal of molecules, the gap in r²SCAN+rVV10 was typically 35 to 45% narrower than by G₀W₀ in our tests."], "caution": "Some of these results are doubtful; see the notes after them.", "structure": {"cell": {"a": 7.28, "b": 8.218, "c": 9.97, "alpha": 96.31, "beta": 98.42, "gamma": 114.54}, "sites": [["C", "2i", 0.0225, 0.2546, 0.2641], ["C", "2i", 0.0771, 0.4416, 0.3401], ["C", "2i", 0.1506, 0.875, 0.5501], ["C", "2i", 0.1656, 0.1646, 0.8578], ["C", "2i", 0.1764, 0.0779, 0.7336], ["C", "2i", 0.2653, 0.0436, 0.5245], ["C", "2i", 0.2628, 0.3539, 0.8859], ["C", "2i", 0.2838, 0.1759, 0.6398], ["C", "2i", 0.3033, 0.7887, 0.0879], ["C", "2i", 0.3506, 0.0845, 0.4022], ["C", "2i", 0.3671, 0.4534, 0.7932], ["C", "2i", 0.366, 0.9698, 0.179], ["C", "2i", 0.3791, 0.366, 0.6698], ["H", "2i", 0.0635, 0.5459, 0.6472], ["H", "2i", 0.0844, 0.0899, 0.9297], ["H", "2i", 0.1037, 0.7438, 0.4871], ["H", "2i", 0.1754, 0.4698, 0.4421], ["H", "2i", 0.1602, 0.5403, 0.2805], ["H", "2i", 0.1359, 0.7085, 0.0642], ["H", "2i", 0.2574, 0.4237, 0.9829], ["H", "2i", 0.2954, 0.0503, 0.1326], ["H", "2i", 0.353, 0.8114, -0.0094], ["H", "2i", 0.3769, 0.7121, 0.1364], ["H", "2i", 0.4432, 0.601, 0.8177], ["H", "2i", 0.4616, 0.4435, 0.5993], ["H", "2i", 0.4667, 0.9484, 0.7958], ["O", "2i", 0.0705, 0.2251, 0.1558], ["O", "2i", 0.297, 0.9351, 0.3067], ["O", "2i", 0.4578, 0.2384, 0.3873], ["N", "2i", 0.0944, 0.8911, 0.6759]], "relaxed_in": "r²SCAN+rVV10", "starting_structure": "a measured one from the Crystallography Open Database"}, "values": {"sites": {"C1": {"Vzz_1e21_V_per_m2": 3.51, "asymmetry": 0.94}, "C2": {"Vzz_1e21_V_per_m2": 1.01, "asymmetry": 0.79}, "C3": {"Vzz_1e21_V_per_m2": -3.03, "asymmetry": 0.13}, "C4": {"Vzz_1e21_V_per_m2": 2.74, "asymmetry": 0.4}, "C5": {"Vzz_1e21_V_per_m2": -2.93, "asymmetry": 0.45}, "C6": {"Vzz_1e21_V_per_m2": 0.98, "asymmetry": 0.75}, "C7": {"Vzz_1e21_V_per_m2": 2.96, "asymmetry": 0.04}, "C8": {"Vzz_1e21_V_per_m2": 2.16, "asymmetry": 0.54}, "C9": {"Vzz_1e21_V_per_m2": 0.73, "asymmetry": 0.72}, "C10": {"Vzz_1e21_V_per_m2": -3.16, "asymmetry": 0.92}, "C11": {"Vzz_1e21_V_per_m2": 3.01, "asymmetry": 0.04}, "C12": {"Vzz_1e21_V_per_m2": 4.87, "asymmetry": 0.08}, "C13": {"Vzz_1e21_V_per_m2": 2.87, "asymmetry": 0.24}, "H1": {"Vzz_1e21_V_per_m2": 2.73, "asymmetry": 0.04, "isotope": "2H", "quadrupole_coupling_size_MHz": 0.188, "highest_NQR_line_MHz": 0.143}, "H2": {"Vzz_1e21_V_per_m2": 2.96, "asymmetry": 0.03, "isotope": "2H", "quadrupole_coupling_size_MHz": 0.205, "highest_NQR_line_MHz": 0.155}, "H3": {"Vzz_1e21_V_per_m2": 2.99, "asymmetry": 0.08, "isotope": "2H", "quadrupole_coupling_size_MHz": 0.207, "highest_NQR_line_MHz": 0.159}, "H4": {"Vzz_1e21_V_per_m2": 2.73, "asymmetry": 0.02, "isotope": "2H", "quadrupole_coupling_size_MHz": 0.188, "highest_NQR_line_MHz": 0.142}, "H5": {"Vzz_1e21_V_per_m2": 2.81, "asymmetry": 0.03, "isotope": "2H", "quadrupole_coupling_size_MHz": 0.194, "highest_NQR_line_MHz": 0.147}, "H6": {"Vzz_1e21_V_per_m2": 2.8, "asymmetry": 0.03, "isotope": "2H", "quadrupole_coupling_size_MHz": 0.193, "highest_NQR_line_MHz": 0.146}, "H7": {"Vzz_1e21_V_per_m2": 2.88, "asymmetry": 0.05, "isotope": "2H", "quadrupole_coupling_size_MHz": 0.199, "highest_NQR_line_MHz": 0.152}, "H8": {"Vzz_1e21_V_per_m2": 2.64, "asymmetry": 0.08, "isotope": "2H", "quadrupole_coupling_size_MHz": 0.183, "highest_NQR_line_MHz": 0.14}, "H9": {"Vzz_1e21_V_per_m2": 2.84, "asymmetry": 0.04, "isotope": "2H", "quadrupole_coupling_size_MHz": 0.197, "highest_NQR_line_MHz": 0.149}, "H10": {"Vzz_1e21_V_per_m2": 2.78, "asymmetry": 0.03, "isotope": "2H", "quadrupole_coupling_size_MHz": 0.192, "highest_NQR_line_MHz": 0.145}, "H11": {"Vzz_1e21_V_per_m2": 2.89, "asymmetry": 0.05, "isotope": "2H", "quadrupole_coupling_size_MHz": 0.2, "highest_NQR_line_MHz": 0.152}, "H12": {"Vzz_1e21_V_per_m2": 2.92, "asymmetry": 0.02, "isotope": "2H", "quadrupole_coupling_size_MHz": 0.202, "highest_NQR_line_MHz": 0.153}, "H13": {"Vzz_1e21_V_per_m2": 2.73, "asymmetry": 0.09, "isotope": "2H", "quadrupole_coupling_size_MHz": 0.189, "highest_NQR_line_MHz": 0.145}, "O1": {"Vzz_1e21_V_per_m2": -16.9, "asymmetry": 0.14, "isotope": "17O", "quadrupole_coupling_size_MHz": 10.5, "highest_NQR_line_MHz": 3.13}, "O2": {"Vzz_1e21_V_per_m2": 15.3, "asymmetry": 0.46, "isotope": "17O", "quadrupole_coupling_size_MHz": 9.47, "highest_NQR_line_MHz": 2.73}, "O3": {"Vzz_1e21_V_per_m2": -15.0, "asymmetry": 0.05, "isotope": "17O", "quadrupole_coupling_size_MHz": 9.31, "highest_NQR_line_MHz": 2.79}, "N": {"Vzz_1e21_V_per_m2": -5.58, "asymmetry": 0.06, "Vzz_axis": "at 90° to its shortest bond (to C)", "isotope": "14N", "quadrupole_coupling_size_MHz": 2.76, "highest_NQR_line_MHz": 2.11}}}, "ground_state": {"method": "r²SCAN+rVV10", "program": "dft", "energy_above_hull_meV_per_atom": 172, "magnetic_order": "none"}, "notes_on_the_results": {"notes": ["By Löwdin's projections, N's p orbital along the axis of Vzz holds 1.49 electrons, and the two across it 1.20 each on average. These counts move charge from anions to cations, so they compare only between sites with like neighbours, and to about 0.03 electron. In our tests such counts followed large changes of a gradient, but not always those of about 10%.", "Where the asymmetry is near 1, Vzz's sign and axis say little.", "The remaining notes are on the crystal's structure and ground state.", "Its volume ends 9% smaller than in the measured structure from which it began. The calculation leaves out thermal and zero-point expansion."]}, "run_times": {"this_property": ["r²SCAN+rVV10 single point with electric field gradients (60 atoms, 80 k-points): 21 s on 16 vCPUs (AMD EPYC).", "r²SCAN+rVV10 single point (60 atoms, 80 k-points): 40 s on 16 vCPUs (Intel Xeon).", "Together these used 16 vCPU-minutes."]}}